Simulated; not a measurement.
{"formula": "Nd3ReO7", "space_group": "Cmcm", "property": "Bader charges", "method": {"name": "r²SCAN, with Bader's analysis of the density", "program": "our DFT code", "known_error": "In our tests on ten compounds of lanthanides with 4f in the core, our DFT code's charge on the lanthanide was 0.03 to 0.08 e higher than VASP's, and no other element's differed by more."}, "notes": ["Sites are numbered by element in the order of the structure's list, and are given only where an element's atoms differ by 0.05 e or more.", "A Bader charge is not an oxidation state: in a salt it's usually smaller, and in an alloy it also counts how the atoms share the space.", "Our own script averages the atoms' charges, and gives any maximum of the density on a bond between two like atoms of a non-metal or metalloid to those atoms.", "The values leave out spin–orbit coupling.", "The remaining notes are on the crystal's structure and ground state.", "Nd is calculated as trivalent, with its 4f electrons held in the core, so their moment and levels are left out. Its PAW file is pslibrary's, regenerated with an added f projector that was set by agreement with VASP.", "r²SCAN can choose the wrong magnetic order, or give one to a crystal that really has none."], "caution": "The crystal's structure or ground state is in some doubt; see the notes after the results.", "structure": {"cell": {"a": 10.906, "b": 7.416, "c": 7.639}, "sites": [["Nd", "4a", 0, 0, 0], ["Nd", "8g", 0.221, 0.3059, 0.25], ["Re", "4b", 0, 0.5, 0], ["O", "4c", 0, 0.4222, 0.25], ["O", "8g", 0.1309, 0.0249, 0.25], ["O", "16h", 0.1253, 0.3154, 0.5383]], "relaxed_in": "r²SCAN", "starting_structure": "a measured one from the Crystallography Open Database"}, "values": {"mean_charges_e": {"Nd": 2.22, "Re": 2.55, "O": -1.32}, "charges_of_unlike_sites_e": {"O1": -1.23, "O2": -1.42, "O3": -1.28}, "mean_basin_volumes_Å3": {"Nd": 16.3, "Re": 10.3, "O": 13.6}}, "ground_state": {"method": "r²SCAN", "program": "our DFT code", "energy_above_hull_meV_per_atom": 40, "magnetic_order_without_4f_moments": "antiferromagnetic"}, "notes_on_the_results": {"notes": ["The remaining notes are on the crystal's structure and ground state.", "Without a U, the gap in r²SCAN of a compound with moments on an open d shell can be several times too narrow.", "The ground state leaves out spin–orbit coupling, which is strong on Re, and can change or remove the moments, and with them the order and any gap."]}, "run_times": {"this_property": ["Our DFT code, r²SCAN single point with Bader charges (22 atoms, 128 k-points, spin-polarised): 37 s on 16 vCPUs (AMD EPYC)."]}}